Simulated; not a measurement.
{"series": "Core levels of the products of the adsorption of HCl on hydroxylated amorphous oxides", "what_changes": "the oxide", "about": "These values are gathered from the members' own records, and the series may have further members that aren't given here. A pair of members is compared in the methods that have both. The methods disagree on it if two put it in opposite orders, each by more than any stated margin, and it's otherwise too close to tell if one is within that margin. Signs are counted likewise. A percentage is null where the mean size is within the margin. Agreement between methods doesn't show that they're right.", "quantities": [{"quantity": "Cl 2p3/2 binding energy from the clean face's vacuum level, in eV", "methods_and_checks": ["Plane-wave PAW DFT in VASP 6.6.1, as the difference of total energies with and without a core hole, corrected on a surface for the hole's periodic images. Each functional takes the same structure, which r²SCAN+rVV10 in our DFT code relaxed, mostly from a learned potential's proposal. Each element's binding energies are tied to one measured line, so the functionals' agreement on their size shows little, and it's their changes between members that test them. The runs have a frozen core, and on our test molecules r²SCAN's 2p shifts of Al, Si, P and S were on average 6 to 7% larger than all-electron PySCF's, by up to 0.6 eV, and some metals' were off by as large a share or more. A small shift whose initial- and final-state parts nearly cancel can be off by a larger one. A member with unlike atoms of an element gives the sort that its note names. Unless the quantity names an element, that atom can be of another element from one member to the next, as the one that binds comes first. Outside metals each face has its own zero, its vacuum level, so a change of binding energy between faces includes that of their potentials, and spectra wouldn't show it as it stands. Members can differ in their site and coverage, and their own records have the known errors."], "members": [{"member": "amorphous Al₂O₃ with 7.2 OH per nm²", "note": "2p3/2 of Cl, bonded to Al of the surface; its sort is unchecked against measurements", "r²SCAN": 204.1, "HSE06": 204.1, "PBEsol": 204.07}, {"member": "amorphous InGaZnO₄ with 6.9 OH per nm²", "note": "2p3/2 of Cl, bonded to In of the surface; its sort is unchecked against measurements", "r²SCAN": 203.46, "HSE06": 203.5, "PBEsol": 203.47}, {"member": "amorphous HfO₂ with 6.7 OH per nm²", "note": "2p3/2 of Cl, bonded to Hf of the surface; its sort is unchecked against measurements", "r²SCAN": 202.97, "HSE06": 203.02, "PBEsol": 203.01}, {"member": "amorphous Ta₂O₅ with 4.7 OH per nm²", "note": "2p3/2 of Cl, bonded to Ta of the surface; its sort is unchecked against measurements", "r²SCAN": 202.88, "HSE06": 202.91, "PBEsol": 202.92}], "agreement": {"margin": 0.1, "all methods": {"on_each_member's_sign": {"agree": 4, "disagree": 0}, "on_each_pair's_order": {"agree": 5, "disagree": 0, "too_close_to_tell": 1}}, "HSE06 against r²SCAN": {"on_each_member's_sign": {"agree": 4, "disagree": 0}, "on_each_pair's_order": {"agree": 5, "disagree": 0, "too_close_to_tell": 1}, "mean_difference": 0.03, "mean_absolute_difference_as_percent_of_the_mean_size": 0.0, "mean_absolute_difference_in_changes_between_members_as_percent_of_their_mean_size": 3.9}, "PBEsol against r²SCAN": {"on_each_member's_sign": {"agree": 4, "disagree": 0}, "on_each_pair's_order": {"agree": 5, "disagree": 0, "too_close_to_tell": 1}, "mean_difference": 0.015, "mean_absolute_difference_as_percent_of_the_mean_size": 0.0, "mean_absolute_difference_in_changes_between_members_as_percent_of_their_mean_size": 5.8}}}, {"quantity": "shift from free HCl's Cl bonded to H, in eV", "methods_and_checks": ["Plane-wave PAW DFT in VASP 6.6.1, as the difference of total energies with and without a core hole, corrected on a surface for the hole's periodic images. Each functional takes the same structure, which r²SCAN+rVV10 in our DFT code relaxed, mostly from a learned potential's proposal. Each element's binding energies are tied to one measured line, so the functionals' agreement on their size shows little, and it's their changes between members that test them. The runs have a frozen core, and on our test molecules r²SCAN's 2p shifts of Al, Si, P and S were on average 6 to 7% larger than all-electron PySCF's, by up to 0.6 eV, and some metals' were off by as large a share or more. A small shift whose initial- and final-state parts nearly cancel can be off by a larger one. A member with unlike atoms of an element gives the sort that its note names. Unless the quantity names an element, that atom can be of another element from one member to the next, as the one that binds comes first. Outside metals each face has its own zero, its vacuum level, so a change of binding energy between faces includes that of their potentials, and spectra wouldn't show it as it stands. Members can differ in their site and coverage, and their own records have the known errors."], "members": [{"member": "amorphous Al₂O₃ with 7.2 OH per nm²", "note": "2p3/2 of Cl, bonded to Al of the surface; counted from free HCl's Cl bonded to H; its sort is unchecked against measurements", "r²SCAN": -3.29, "HSE06": -3.29, "PBEsol": -3.32}, {"member": "amorphous InGaZnO₄ with 6.9 OH per nm²", "note": "2p3/2 of Cl, bonded to In of the surface; counted from free HCl's Cl bonded to H; its sort is unchecked against measurements", "r²SCAN": -3.93, "HSE06": -3.89, "PBEsol": -3.92}, {"member": "amorphous HfO₂ with 6.7 OH per nm²", "note": "2p3/2 of Cl, bonded to Hf of the surface; counted from free HCl's Cl bonded to H; its sort is unchecked against measurements", "r²SCAN": -4.42, "HSE06": -4.37, "PBEsol": -4.38}, {"member": "amorphous Ta₂O₅ with 4.7 OH per nm²", "note": "2p3/2 of Cl, bonded to Ta of the surface; counted from free HCl's Cl bonded to H; its sort is unchecked against measurements", "r²SCAN": -4.51, "HSE06": -4.48, "PBEsol": -4.47}], "agreement": {"margin": 0.1, "all methods": {"on_each_member's_sign": {"agree": 4, "disagree": 0}, "on_each_pair's_order": {"agree": 5, "disagree": 0, "too_close_to_tell": 1}}, "HSE06 against r²SCAN": {"on_each_member's_sign": {"agree": 4, "disagree": 0}, "on_each_pair's_order": {"agree": 5, "disagree": 0, "too_close_to_tell": 1}, "mean_difference": 0.03, "mean_absolute_difference_as_percent_of_the_mean_size": 0.7, "mean_absolute_difference_in_changes_between_members_as_percent_of_their_mean_size": 3.9}, "PBEsol against r²SCAN": {"on_each_member's_sign": {"agree": 4, "disagree": 0}, "on_each_pair's_order": {"agree": 5, "disagree": 0, "too_close_to_tell": 1}, "mean_difference": 0.015, "mean_absolute_difference_as_percent_of_the_mean_size": 0.7, "mean_absolute_difference_in_changes_between_members_as_percent_of_their_mean_size": 5.8}}}, {"quantity": "shift from the substrate's own line, of a surface atom that the species has changed, in eV", "methods_and_checks": ["Plane-wave PAW DFT in VASP 6.6.1, as the difference of total energies with and without a core hole, corrected on a surface for the hole's periodic images. Each functional takes the same structure, which r²SCAN+rVV10 in our DFT code relaxed, mostly from a learned potential's proposal. Each element's binding energies are tied to one measured line, so the functionals' agreement on their size shows little, and it's their changes between members that test them. The runs have a frozen core, and on our test molecules r²SCAN's 2p shifts of Al, Si, P and S were on average 6 to 7% larger than all-electron PySCF's, by up to 0.6 eV, and some metals' were off by as large a share or more. A small shift whose initial- and final-state parts nearly cancel can be off by a larger one. A member with unlike atoms of an element gives the sort that its note names. Unless the quantity names an element, that atom can be of another element from one member to the next, as the one that binds comes first. Outside metals each face has its own zero, its vacuum level, so a change of binding energy between faces includes that of their potentials, and spectra wouldn't show it as it stands. Members can differ in their site and coverage, and their own records have the known errors."], "members": [{"member": "amorphous Al₂O₃ with 7.2 OH per nm²", "note": "2p3/2 of surface Al bonded to 4 O, and to Cl of the species; its sort is unchecked against measurements", "r²SCAN": 0.74, "HSE06": 0.75, "PBEsol": 0.71}, {"member": "amorphous InGaZnO₄ with 6.9 OH per nm²", "note": "3d5/2 of surface In bonded to 4 O, and to Cl of the species; its sort is unchecked against measurements", "r²SCAN": 0.66, "HSE06": 0.68, "PBEsol": 0.67}, {"member": "amorphous HfO₂ with 6.7 OH per nm²", "note": "4f7/2 of surface Hf bonded to 6 O, and to Cl of the species; its sort is unchecked against measurements", "r²SCAN": 1.0, "HSE06": 1.06, "PBEsol": 0.92}, {"member": "amorphous Ta₂O₅ with 4.7 OH per nm²", "note": "4f7/2 of surface Ta bonded to 5 O, and to Cl of the species; its sort is unchecked against measurements", "r²SCAN": 0.04, "HSE06": 0.01, "PBEsol": 0.04}], "agreement": {"margin": 0.1, "all methods": {"on_each_member's_sign": {"agree": 3, "disagree": 0, "too_close_to_tell": 1}, "on_each_pair's_order": {"agree": 5, "disagree": 0, "too_close_to_tell": 1}}, "HSE06 against r²SCAN": {"on_each_member's_sign": {"agree": 3, "disagree": 0, "too_close_to_tell": 1}, "on_each_pair's_order": {"agree": 5, "disagree": 0, "too_close_to_tell": 1}, "mean_difference": 0.015, "mean_absolute_difference_as_percent_of_the_mean_size": 4.9, "mean_absolute_difference_in_changes_between_members_as_percent_of_their_mean_size": 9.5}, "PBEsol against r²SCAN": {"on_each_member's_sign": {"agree": 3, "disagree": 0, "too_close_to_tell": 1}, "on_each_pair's_order": {"agree": 5, "disagree": 0, "too_close_to_tell": 1}, "mean_difference": -0.025, "mean_absolute_difference_as_percent_of_the_mean_size": 4.9, "mean_absolute_difference_in_changes_between_members_as_percent_of_their_mean_size": 10.1}}}]}